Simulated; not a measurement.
{"formula": "Mg3Pd3Ga8", "space_group": "Immm", "property": "optical response and colour of a metal", "method": {"name": "r²SCAN", "program": "dft", "known_error": "In our tests on 21 metals, its reflectance near 633 nm missed the measured one by 4 percentage points in the median, but by 19 to 28 in copper, TiN and AuAl₂, and in an earlier test by 38 in VN."}, "notes": ["The spectrum is that of independent particles, without local fields or spin–orbit coupling. The free electrons' damping isn't calculated, but taken as 0.1 eV. The transitions between bands are smeared by 0.1 eV, and their lifetimes, which would smooth peaks and dips, are left out.", "A reflectance is a flat surface's at normal incidence, and the colour is that of its mirror reflection in daylight. They and ε are means over polarisations. The film is free-standing and has that mean ε, and the sunlight is AM1.5G. The sphere is far smaller than the wavelength, and a value for a range is a mean over photon energy.", "The lowest plasmon is taken as the first energy at which ε₁ rises through zero with an ε₂ under 2, or under 5 if that zero is sharp. The strongest peak of energy loss can lie far higher. Over 8 eV ε₁ often grazes zero, so the plasmon can be many eV wide, and another zero could have counted. Its energy hasn't been tested against measurement."], "structure": {"cell": {"a": 4.116, "b": 9.439, "c": 12.616}, "sites": [["Mg", "2a", 0, 0, 0], ["Mg", "4i", 0, 0, 0.354], ["Pd", "2d", 0.5, 0, 0.5], ["Pd", "4h", 0, 0.2523, 0.5], ["Ga", "8l", 0, 0.2817, 0.1206], ["Ga", "8l", 0, 0.368, 0.3151]], "relaxed_in": "r²SCAN", "starting_structure": "a calculated one from the Alexandria database"}, "values": {"unscreened_plasma_energy_of_free_electrons_eV": 5.1, "least_unscreened_plasma_energy_over_polarisations_eV": 4.13, "polarisation_of_plasmon_and_onset": "along a", "lowest_plasmon_eV": 14.39, "interband_onset_eV": null, "reflectance_percent": {"450 nm": 65, "550 nm": 64, "633 nm": 64, "650 nm": 64}, "permittivity_at_633_nm": {"ε1": -6.1, "ε2": 28}, "interband_ε2": {"0.5 eV": 80, "0.75 eV": 59, "1 eV": 41, "1.25 eV": 31, "1.5 eV": 29, "2 eV": 27, "3 eV": 14, "5 eV": 5.3}, "plasmonic_quality_−ε1/ε2_at_633_nm": 0.22, "colour_CIELAB": {"L*": 84, "a*": 1, "b*": 0, "C*": 1}, "sunlight_absorbed_by_an_opaque_piece_percent": 32, "daylight_through_a_10_nm_film_percent": 17, "width_of_hyperbolic_range_eV": 0.0, "absorption_of_a_small_sphere_in_water_um2_per_um3": {"400 to 700 nm": 13, "700 to 1350 nm": 4.0}, "mean_interband_ε2_from_800_to_2500_nm": 45}, "ground_state": {"method": "r²SCAN", "program": "dft", "energy_above_hull_meV_per_atom": 60, "magnetic_order": "none"}, "notes_on_the_results": {"notes": ["The free electrons' plasma energy is 5.10 eV (5.7 along a, 5.3 along b and 4.1 along c). The plasmon is given for light polarised along a, where the crystal conducts best. With the transitions between bands, the lowest plasmon lies at 14.39 eV, where that polarisation's ε₁ rises through zero and ε₂, with the free electrons' part, is 0.52.", "For light polarised along a, the ε₂ of the transitions between bands is already over 1 at 0.3 eV, the lowest energy that is looked at, so no onset is given. A clear window, in which it stays under 1 just above the plasmon, is looked for only where the plasmon lies under 5 eV.", "At 633 nm, depending on the polarisation, it reflects 62% along a, 65% along b and 65% along c, a contrast of 3 points.", "The absorption of a small sphere of it in water has no strong, clear peak between 0.5 and 5 eV, but rises to 97 μm² per μm³ by 5 eV. The sphere's plasmon needs ε₁ near −3.5 and a small ε₂.", "From 1.19 eV to 1.93 eV, ε₁ is negative for one polarisation and positive for another. But to count as hyperbolic it has to be larger in size than ε₂ in both, and no such range is 0.05 eV wide. Within that stretch it comes nearest at 1.84 eV, where ε is −7.5 + 24i along a, −12 + 21i along b and 2.7 + 34i along c."]}, "run_times": {"this_property": ["r²SCAN single point with independent-particle optics (14 atoms, 288 k-points, 144-point k-mesh for the optics, 184 bands, k·p interpolation between the k-points): 4.1 min on 4 vCPUs (Intel Xeon)."]}}